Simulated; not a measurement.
{"series": "Ions by the loss of X from HfX, in the gas", "what_changes": "the ligand X", "about": "These values are gathered from the members' own records, and the series may have further members that aren't given here. A pair of members is compared in the methods that have both. The methods disagree on it if two put it in opposite orders, each by more than any stated margin, and it's otherwise too close to tell if one is within that margin. Signs are counted likewise. A percentage is null where the mean size is within the margin. Agreement between methods doesn't show that they're right.", "quantities": [{"quantity": "the threshold at 0 K of dissociative attachment, with the electron on what is lost, in eV", "methods_and_checks": ["A threshold is the least energy that an electron has to bring for the parts at rest, with no barrier or resonance calculated, and a negative one means that the step gives out energy. Single points in PySCF, in a triple-zeta basis with diffuse functions (quadruple zeta for CCSD(T)), on ωB97X-D3(BJ) structures, with a shared spin–orbit shift and, unless the value is vertical, zero-point energy. A member may never have been made. Each ion has the lowest form that any start reached. Other isomers weren't searched for, and may lie lower. Thresholds of attachment aren't checked against measurements."], "members": [{"member": "e⁻ + HfCp → Hf + Cp⁻ (X = Cp)", "note": "In the reference determinant of CCSD(T), HfCp is a mixture of spins (⟨S²⟩ is 0.97, against 0.75 for a pure doublet), which makes CCSD(T) and B2GP-PLYP-D3(BJ) less sure. One determinant may give only part of the spin–orbit lowering of the free Hf, so thresholds that produce it may be too high.", "ωB97M-V": 2.42, "PBE0-D3(BJ)": 2.54, "r²SCAN-D4": 2.57, "B2GP-PLYP-D3(BJ)": 2.48, "CCSD(T)": 2.56}, {"member": "e⁻ + Hf(MeCp) → Hf + MeCp⁻ (X = MeCp, methylcyclopentadienyl)", "note": "In the reference determinant of CCSD(T), Hf(MeCp) is a mixture of spins (⟨S²⟩ is 0.96, against 0.75 for a pure doublet), which makes CCSD(T) and B2GP-PLYP-D3(BJ) less sure. One determinant may give only part of the spin–orbit lowering of the free Hf, so thresholds that produce it may be too high.", "ωB97M-V": 2.54, "PBE0-D3(BJ)": 2.67, "r²SCAN-D4": 2.69, "B2GP-PLYP-D3(BJ)": 2.62, "CCSD(T)": 2.68}, {"member": "e⁻ + Hf(EtCp) → Hf + EtCp⁻ (X = EtCp, ethylcyclopentadienyl)", "note": "In the reference determinant of CCSD(T), Hf(EtCp) is a mixture of spins (⟨S²⟩ is 0.96, against 0.75 for a pure doublet), which makes CCSD(T) and B2GP-PLYP-D3(BJ) less sure. One determinant may give only part of the spin–orbit lowering of the free Hf, so thresholds that produce it may be too high.", "ωB97M-V": 2.49, "PBE0-D3(BJ)": 2.61, "r²SCAN-D4": 2.63, "B2GP-PLYP-D3(BJ)": 2.55, "CCSD(T)": 2.62}, {"member": "e⁻ + HfH → Hf + H⁻ (X = H)", "note": "One determinant may give only part of the spin–orbit lowering of the free Hf, so thresholds that produce it may be too high.", "ωB97M-V": 1.99, "PBE0-D3(BJ)": 2.07, "r²SCAN-D4": 2.13, "B2GP-PLYP-D3(BJ)": 2.14, "CCSD(T)": 2.08}, {"member": "e⁻ + HfMe → Hf + CH3⁻ (X = Me)", "note": "One determinant may give only part of the spin–orbit lowering of the free Hf, so thresholds that produce it may be too high.", "ωB97M-V": 2.92, "PBE0-D3(BJ)": 3.03, "r²SCAN-D4": 3.02, "B2GP-PLYP-D3(BJ)": 2.98, "CCSD(T)": 2.91}, {"member": "e⁻ + HfEt → Hf + C2H5⁻ (X = Et)", "note": "One determinant may give only part of the spin–orbit lowering of the free Hf, so thresholds that produce it may be too high.", "ωB97M-V": 2.95, "PBE0-D3(BJ)": 3.09, "r²SCAN-D4": 3.05, "B2GP-PLYP-D3(BJ)": 3.07, "CCSD(T)": 2.97}, {"member": "e⁻ + HfF → Hf + F⁻ (X = F)", "note": "One determinant may give only part of the spin–orbit lowering of the free Hf, so thresholds that produce it may be too high.", "ωB97M-V": 3.53, "PBE0-D3(BJ)": 3.53, "r²SCAN-D4": 3.61, "B2GP-PLYP-D3(BJ)": 3.52, "CCSD(T)": 3.59}, {"member": "e⁻ + HfCl → Hf + Cl⁻ (X = Cl)", "note": "In the reference determinant of B2GP-PLYP-D3(BJ), HfCl is a mixture of spins (⟨S²⟩ is 0.90, against 0.75 for a pure doublet), which makes B2GP-PLYP-D3(BJ) less sure. One determinant may give only part of the spin–orbit lowering of the free Hf, so thresholds that produce it may be too high.", "ωB97M-V": 1.49, "PBE0-D3(BJ)": 1.52, "r²SCAN-D4": 1.54, "B2GP-PLYP-D3(BJ)": 1.57, "CCSD(T)": 1.59}, {"member": "e⁻ + HfBr → Hf + Br⁻ (X = Br)", "note": "In the reference determinant of B2GP-PLYP-D3(BJ), HfBr is a mixture of spins (⟨S²⟩ is 0.94, against 0.75 for a pure doublet), which makes B2GP-PLYP-D3(BJ) less sure. One determinant may give only part of the spin–orbit lowering of the free Hf, so thresholds that produce it may be too high.", "ωB97M-V": 1.03, "PBE0-D3(BJ)": 1.08, "r²SCAN-D4": 1.09, "B2GP-PLYP-D3(BJ)": 1.17, "CCSD(T)": 1.12}, {"member": "e⁻ + HfI → Hf + I⁻ (X = I)", "note": "In the reference determinant of B2GP-PLYP-D3(BJ), HfI is a mixture of spins (⟨S²⟩ is 1.01, against 0.75 for a pure doublet), which makes B2GP-PLYP-D3(BJ) less sure. One determinant may give only part of the spin–orbit lowering of the free Hf, so thresholds that produce it may be too high.", "ωB97M-V": 0.41, "PBE0-D3(BJ)": 0.49, "r²SCAN-D4": 0.49, "B2GP-PLYP-D3(BJ)": 0.65, "CCSD(T)": 0.51}, {"member": "e⁻ + Hf(NCO) → Hf + NCO⁻ (X = NCO, isocyanato)", "note": "One determinant may give only part of the spin–orbit lowering of the free Hf, so thresholds that produce it may be too high.", "ωB97M-V": 1.75, "PBE0-D3(BJ)": 1.83, "r²SCAN-D4": 1.87, "B2GP-PLYP-D3(BJ)": 1.82, "CCSD(T)": 1.74}, {"member": "e⁻ + Hf(NH2) → Hf + NH2⁻ (X = NH2, amido)", "note": "One determinant may give only part of the spin–orbit lowering of the free Hf, so thresholds that produce it may be too high.", "ωB97M-V": 3.73, "PBE0-D3(BJ)": 3.83, "r²SCAN-D4": 3.82, "B2GP-PLYP-D3(BJ)": 3.78, "CCSD(T)": 3.73}, {"member": "e⁻ + Hf(NMe2) → Hf + NMe2⁻ (X = NMe2, dimethylamido)", "note": "One determinant may give only part of the spin–orbit lowering of the free Hf, so thresholds that produce it may be too high.", "ωB97M-V": 3.4, "PBE0-D3(BJ)": 3.48, "r²SCAN-D4": 3.44, "B2GP-PLYP-D3(BJ)": 3.57, "CCSD(T)": 3.51}, {"member": "e⁻ + Hf(NEtMe) → Hf + NEtMe⁻ (X = NEtMe, ethylmethylamido)", "note": "One determinant may give only part of the spin–orbit lowering of the free Hf, so thresholds that produce it may be too high.", "ωB97M-V": 3.26, "PBE0-D3(BJ)": 3.35, "r²SCAN-D4": 3.31, "B2GP-PLYP-D3(BJ)": 3.43, "CCSD(T)": 3.36}, {"member": "e⁻ + Hf(NEt2) → Hf + NEt2⁻ (X = NEt2, diethylamido)", "note": "One determinant may give only part of the spin–orbit lowering of the free Hf, so thresholds that produce it may be too high.", "ωB97M-V": 3.16, "PBE0-D3(BJ)": 3.26, "r²SCAN-D4": 3.2, "B2GP-PLYP-D3(BJ)": 3.34, "CCSD(T)": 3.26}, {"member": "e⁻ + Hf(OH) → Hf + OH⁻ (X = OH, hydroxo)", "note": "One determinant may give only part of the spin–orbit lowering of the free Hf, so thresholds that produce it may be too high.", "ωB97M-V": 3.93, "PBE0-D3(BJ)": 3.98, "r²SCAN-D4": 4.01, "B2GP-PLYP-D3(BJ)": 3.94, "CCSD(T)": 3.96}, {"member": "e⁻ + Hf(OMe) → Hf + OCH3⁻ (X = OMe, methoxo)", "note": "One determinant may give only part of the spin–orbit lowering of the free Hf, so thresholds that produce it may be too high.", "ωB97M-V": 3.69, "PBE0-D3(BJ)": 3.7, "r²SCAN-D4": 3.73, "B2GP-PLYP-D3(BJ)": 3.8, "CCSD(T)": 3.79}, {"member": "e⁻ + Hf(OEt) → Hf + OEt⁻ (X = OEt, ethoxo)", "note": "One determinant may give only part of the spin–orbit lowering of the free Hf, so thresholds that produce it may be too high.", "ωB97M-V": 3.58, "PBE0-D3(BJ)": 3.6, "r²SCAN-D4": 3.61, "B2GP-PLYP-D3(BJ)": 3.7, "CCSD(T)": 3.68}, {"member": "e⁻ + Hf(OiPr) → Hf + OiPr⁻ (X = OiPr, isopropoxo)", "note": "One determinant may give only part of the spin–orbit lowering of the free Hf, so thresholds that produce it may be too high.", "ωB97M-V": 3.52, "PBE0-D3(BJ)": 3.56, "r²SCAN-D4": 3.55, "B2GP-PLYP-D3(BJ)": 3.65, "CCSD(T)": 3.61}, {"member": "e⁻ + Hf(SH) → Hf + SH⁻ (X = SH, sulfanyl)", "note": "In the reference determinant of B2GP-PLYP-D3(BJ), Hf(SH) is a mixture of spins (⟨S²⟩ is 0.94, against 0.75 for a pure doublet), which makes B2GP-PLYP-D3(BJ) less sure. One determinant may give only part of the spin–orbit lowering of the free Hf, so thresholds that produce it may be too high.", "ωB97M-V": 1.49, "PBE0-D3(BJ)": 1.6, "r²SCAN-D4": 1.62, "B2GP-PLYP-D3(BJ)": 1.62, "CCSD(T)": 1.56}], "agreement": {"margin": 0.05, "all methods": {"on_each_member's_sign": {"agree": 20, "disagree": 0}, "on_each_pair's_order": {"agree": 181, "disagree": 2, "too_close_to_tell": 7}}, "PBE0-D3(BJ) against ωB97M-V": {"on_each_member's_sign": {"agree": 20, "disagree": 0}, "on_each_pair's_order": {"agree": 182, "disagree": 0, "too_close_to_tell": 8}, "mean_difference": 0.077, "mean_absolute_difference_as_percent_of_the_mean_size": 2.9, "mean_absolute_difference_in_changes_between_members_as_percent_of_their_mean_size": 4.2}, "r²SCAN-D4 against ωB97M-V": {"on_each_member's_sign": {"agree": 20, "disagree": 0}, "on_each_pair's_order": {"agree": 184, "disagree": 0, "too_close_to_tell": 6}, "mean_difference": 0.085, "mean_absolute_difference_as_percent_of_the_mean_size": 3.2, "mean_absolute_difference_in_changes_between_members_as_percent_of_their_mean_size": 4.3}, "B2GP-PLYP-D3(BJ) against ωB97M-V": {"on_each_member's_sign": {"agree": 20, "disagree": 0}, "on_each_pair's_order": {"agree": 182, "disagree": 0, "too_close_to_tell": 8}, "mean_difference": 0.106, "mean_absolute_difference_as_percent_of_the_mean_size": 4.0, "mean_absolute_difference_in_changes_between_members_as_percent_of_their_mean_size": 6.1}, "CCSD(T) against ωB97M-V": {"on_each_member's_sign": {"agree": 20, "disagree": 0}, "on_each_pair's_order": {"agree": 183, "disagree": 0, "too_close_to_tell": 7}, "mean_difference": 0.0775, "mean_absolute_difference_as_percent_of_the_mean_size": 3.0, "mean_absolute_difference_in_changes_between_members_as_percent_of_their_mean_size": 4.5}}}, {"quantity": "the threshold at 0 K of dissociative ionisation, in eV", "methods_and_checks": ["A threshold is the least energy that an electron has to bring for the parts at rest, with no barrier or resonance calculated, and a negative one means that the step gives out energy. Single points in PySCF, in a triple-zeta basis with diffuse functions (quadruple zeta for CCSD(T)), on ωB97X-D3(BJ) structures, with a shared spin–orbit shift and, unless the value is vertical, zero-point energy. A member may never have been made. Each ion has the lowest form that any start reached. Other isomers weren't searched for, and may lie lower. The check that follows covers only the members that are marked as within it. On 16 measured thresholds of dissociative ionisation (of halomethanes, three hydrides and three carbonyls), ωB97M-V is off by a mean of 0.25 eV (2.1%), which passes the limit of 3% that was set beforehand, as do its trends."], "members": [{"member": "e⁻ + HfCp → Hf⁺ + Cp + 2 e⁻ (X = Cp)", "note": "In the reference determinant of CCSD(T), HfCp is a mixture of spins (⟨S²⟩ is 0.97, against 0.75 for a pure doublet), which makes CCSD(T) and B2GP-PLYP-D3(BJ) less sure. In ωB97M-V, Hf⁺ is a mixture of spins (⟨S²⟩ is 0.91, against 0.75 for a pure doublet), and no energy is corrected for that. Its own record has more doubts.", "ωB97M-V": 10.66, "PBE0-D3(BJ)": 10.84, "r²SCAN-D4": 10.8, "B2GP-PLYP-D3(BJ)": 10.81, "CCSD(T)": 10.8}, {"member": "e⁻ + Hf(MeCp) → Hf⁺ + MeCp + 2 e⁻ (X = MeCp, methylcyclopentadienyl)", "note": "In the reference determinant of CCSD(T), Hf(MeCp) is a mixture of spins (⟨S²⟩ is 0.96, against 0.75 for a pure doublet), which makes CCSD(T) and B2GP-PLYP-D3(BJ) less sure. In ωB97M-V, Hf⁺ is a mixture of spins (⟨S²⟩ is 0.91, against 0.75 for a pure doublet), and no energy is corrected for that. Its own record has more doubts.", "ωB97M-V": 10.6, "PBE0-D3(BJ)": 10.79, "r²SCAN-D4": 10.74, "B2GP-PLYP-D3(BJ)": 10.77, "CCSD(T)": 10.77}, {"member": "e⁻ + Hf(EtCp) → Hf⁺ + EtCp + 2 e⁻ (X = EtCp, ethylcyclopentadienyl)", "note": "In the reference determinant of CCSD(T), Hf(EtCp) is a mixture of spins (⟨S²⟩ is 0.96, against 0.75 for a pure doublet), which makes CCSD(T) and B2GP-PLYP-D3(BJ) less sure. In ωB97M-V, Hf⁺ is a mixture of spins (⟨S²⟩ is 0.91, against 0.75 for a pure doublet), and no energy is corrected for that. Its own record has more doubts.", "ωB97M-V": 10.61, "PBE0-D3(BJ)": 10.8, "r²SCAN-D4": 10.75, "B2GP-PLYP-D3(BJ)": 10.78, "CCSD(T)": 10.78}, {"member": "e⁻ + HfH → Hf⁺ + H + 2 e⁻ (X = H)", "note": "The spin–orbit shift, which is only rough for a transition metal's ions, is 0.11 eV for this value. In ωB97M-V, Hf⁺ is a mixture of spins (⟨S²⟩ is 0.91, against 0.75 for a pure doublet), and no energy is corrected for that. Its own record has more doubts.", "ωB97M-V": 9.21, "PBE0-D3(BJ)": 9.23, "r²SCAN-D4": 9.35, "B2GP-PLYP-D3(BJ)": 9.14, "CCSD(T)": 9.23}, {"member": "e⁻ + HfMe → Hf⁺ + CH3 + 2 e⁻ (X = Me)", "note": "In ωB97M-V, Hf⁺ is a mixture of spins (⟨S²⟩ is 0.91, against 0.75 for a pure doublet), and no energy is corrected for that. One determinant may give only part of the spin–orbit lowering of the free Hf⁺, so thresholds that produce it may be too high.", "ωB97M-V": 9.43, "PBE0-D3(BJ)": 9.53, "r²SCAN-D4": 9.44, "B2GP-PLYP-D3(BJ)": 9.43, "CCSD(T)": 9.4}, {"member": "e⁻ + HfEt → Hf⁺ + C2H5 + 2 e⁻ (X = Et)", "note": "In ωB97M-V, Hf⁺ is a mixture of spins (⟨S²⟩ is 0.91, against 0.75 for a pure doublet), and no energy is corrected for that. One determinant may give only part of the spin–orbit lowering of the free Hf⁺, so thresholds that produce it may be too high.", "ωB97M-V": 9.16, "PBE0-D3(BJ)": 9.27, "r²SCAN-D4": 9.16, "B2GP-PLYP-D3(BJ)": 9.22, "CCSD(T)": 9.18}, {"member": "e⁻ + HfF → Hf⁺ + F + 2 e⁻ (X = F)", "note": "The spin–orbit shift, which is only rough for a transition metal's ions, is 0.19 eV for this value. In ωB97M-V, Hf⁺ is a mixture of spins (⟨S²⟩ is 0.91, against 0.75 for a pure doublet), and no energy is corrected for that. Its own record has more doubts.", "ωB97M-V": 13.32, "PBE0-D3(BJ)": 13.32, "r²SCAN-D4": 13.45, "B2GP-PLYP-D3(BJ)": 13.37, "CCSD(T)": 13.37}, {"member": "e⁻ + HfCl → Hf⁺ + Cl + 2 e⁻ (X = Cl)", "note": "The spin–orbit shift, which is only rough for a transition metal's ions, is 0.19 eV for this value. In the reference determinant of B2GP-PLYP-D3(BJ), HfCl is a mixture of spins (⟨S²⟩ is 0.90, against 0.75 for a pure doublet), which makes B2GP-PLYP-D3(BJ) less sure. Its own record has more doubts.", "ωB97M-V": 11.53, "PBE0-D3(BJ)": 11.62, "r²SCAN-D4": 11.66, "B2GP-PLYP-D3(BJ)": 11.58, "CCSD(T)": 11.55}, {"member": "e⁻ + HfBr → Hf⁺ + Br + 2 e⁻ (X = Br)", "note": "The spin–orbit shift, which is only rough for a transition metal's ions, is 0.28 eV for this value. In the reference determinant of B2GP-PLYP-D3(BJ), HfBr is a mixture of spins (⟨S²⟩ is 0.94, against 0.75 for a pure doublet), which makes B2GP-PLYP-D3(BJ) less sure. Its own record has more doubts.", "ωB97M-V": 10.72, "PBE0-D3(BJ)": 10.91, "r²SCAN-D4": 10.97, "B2GP-PLYP-D3(BJ)": 10.9, "CCSD(T)": 10.81}, {"member": "e⁻ + HfI → Hf⁺ + I + 2 e⁻ (X = I)", "note": "The spin–orbit shift, which is only rough for a transition metal's ions, is 0.39 eV for this value. In the reference determinant of B2GP-PLYP-D3(BJ), HfI is a mixture of spins (⟨S²⟩ is 1.01, against 0.75 for a pure doublet), which makes B2GP-PLYP-D3(BJ) less sure. Its own record has more doubts.", "ωB97M-V": 9.79, "PBE0-D3(BJ)": 10.04, "r²SCAN-D4": 10.04, "B2GP-PLYP-D3(BJ)": 10.06, "CCSD(T)": 9.89}, {"member": "e⁻ + Hf(NCO) → Hf⁺ + NCO + 2 e⁻ (X = NCO, isocyanato)", "note": "In ωB97M-V, Hf⁺ is a mixture of spins (⟨S²⟩ is 0.91, against 0.75 for a pure doublet), and no energy is corrected for that. One determinant may give only part of the spin–orbit lowering of the free Hf⁺, so thresholds that produce it may be too high.", "ωB97M-V": 11.69, "PBE0-D3(BJ)": 11.82, "r²SCAN-D4": 11.77, "B2GP-PLYP-D3(BJ)": 11.91, "CCSD(T)": 11.75}, {"member": "e⁻ + Hf(NH2) → Hf⁺ + NH2 + 2 e⁻ (X = NH2, amido)", "note": "In ωB97M-V, Hf⁺ is a mixture of spins (⟨S²⟩ is 0.91, against 0.75 for a pure doublet), and no energy is corrected for that. One determinant may give only part of the spin–orbit lowering of the free Hf⁺, so thresholds that produce it may be too high.", "ωB97M-V": 10.86, "PBE0-D3(BJ)": 10.94, "r²SCAN-D4": 10.89, "B2GP-PLYP-D3(BJ)": 10.92, "CCSD(T)": 10.88}, {"member": "e⁻ + Hf(NMe2) → Hf⁺ + NMe2 + 2 e⁻ (X = NMe2, dimethylamido)", "note": "In ωB97M-V, Hf⁺ is a mixture of spins (⟨S²⟩ is 0.91, against 0.75 for a pure doublet), and no energy is corrected for that. One determinant may give only part of the spin–orbit lowering of the free Hf⁺, so thresholds that produce it may be too high.", "ωB97M-V": 10.33, "PBE0-D3(BJ)": 10.45, "r²SCAN-D4": 10.39, "B2GP-PLYP-D3(BJ)": 10.53, "CCSD(T)": 10.45}, {"member": "e⁻ + Hf(NEtMe) → Hf⁺ + NEtMe + 2 e⁻ (X = NEtMe, ethylmethylamido)", "note": "In ωB97M-V, Hf⁺ is a mixture of spins (⟨S²⟩ is 0.91, against 0.75 for a pure doublet), and no energy is corrected for that. One determinant may give only part of the spin–orbit lowering of the free Hf⁺, so thresholds that produce it may be too high.", "ωB97M-V": 10.28, "PBE0-D3(BJ)": 10.42, "r²SCAN-D4": 10.36, "B2GP-PLYP-D3(BJ)": 10.5, "CCSD(T)": 10.42}, {"member": "e⁻ + Hf(NEt2) → Hf⁺ + NEt2 + 2 e⁻ (X = NEt2, diethylamido)", "note": "In ωB97M-V, Hf⁺ is a mixture of spins (⟨S²⟩ is 0.91, against 0.75 for a pure doublet), and no energy is corrected for that. One determinant may give only part of the spin–orbit lowering of the free Hf⁺, so thresholds that produce it may be too high.", "ωB97M-V": 10.28, "PBE0-D3(BJ)": 10.42, "r²SCAN-D4": 10.35, "B2GP-PLYP-D3(BJ)": 10.51, "CCSD(T)": 10.42}, {"member": "e⁻ + Hf(OH) → Hf⁺ + OH + 2 e⁻ (X = OH, hydroxo)", "note": "In ωB97M-V, Hf⁺ is a mixture of spins (⟨S²⟩ is 0.91, against 0.75 for a pure doublet), and no energy is corrected for that. One determinant may give only part of the spin–orbit lowering of the free Hf⁺, so thresholds that produce it may be too high.", "ωB97M-V": 12.1, "PBE0-D3(BJ)": 12.13, "r²SCAN-D4": 12.17, "B2GP-PLYP-D3(BJ)": 12.17, "CCSD(T)": 12.17}, {"member": "e⁻ + Hf(OMe) → Hf⁺ + OCH3 + 2 e⁻ (X = OMe, methoxo)", "note": "In ωB97M-V, Hf⁺ is a mixture of spins (⟨S²⟩ is 0.91, against 0.75 for a pure doublet), and no energy is corrected for that. One determinant may give only part of the spin–orbit lowering of the free Hf⁺, so thresholds that produce it may be too high.", "ωB97M-V": 11.6, "PBE0-D3(BJ)": 11.65, "r²SCAN-D4": 11.66, "B2GP-PLYP-D3(BJ)": 11.8, "CCSD(T)": 11.76}, {"member": "e⁻ + Hf(OEt) → Hf⁺ + OEt + 2 e⁻ (X = OEt, ethoxo)", "note": "In ωB97M-V, Hf⁺ is a mixture of spins (⟨S²⟩ is 0.91, against 0.75 for a pure doublet), and no energy is corrected for that. One determinant may give only part of the spin–orbit lowering of the free Hf⁺, so thresholds that produce it may be too high. Its own record has more doubts.", "ωB97M-V": 11.59, "PBE0-D3(BJ)": 11.64, "r²SCAN-D4": 11.65, "B2GP-PLYP-D3(BJ)": 11.8, "CCSD(T)": 11.77}, {"member": "e⁻ + Hf(OiPr) → Hf⁺ + OiPr + 2 e⁻ (X = OiPr, isopropoxo)", "note": "In ωB97M-V, Hf⁺ is a mixture of spins (⟨S²⟩ is 0.91, against 0.75 for a pure doublet), and no energy is corrected for that. One determinant may give only part of the spin–orbit lowering of the free Hf⁺, so thresholds that produce it may be too high.", "ωB97M-V": 11.71, "PBE0-D3(BJ)": 11.76, "r²SCAN-D4": 11.77, "B2GP-PLYP-D3(BJ)": 11.92, "CCSD(T)": 11.87}, {"member": "e⁻ + Hf(SH) → Hf⁺ + SH + 2 e⁻ (X = SH, sulfanyl)", "note": "In the reference determinant of B2GP-PLYP-D3(BJ), Hf(SH) is a mixture of spins (⟨S²⟩ is 0.94, against 0.75 for a pure doublet), which makes B2GP-PLYP-D3(BJ) less sure. In ωB97M-V, Hf⁺ is a mixture of spins (⟨S²⟩ is 0.91, against 0.75 for a pure doublet), and no energy is corrected for that. Its own record has more doubts.", "ωB97M-V": 10.22, "PBE0-D3(BJ)": 10.36, "r²SCAN-D4": 10.37, "B2GP-PLYP-D3(BJ)": 10.29, "CCSD(T)": 10.24}], "agreement": {"margin": 0.05, "all methods": {"on_each_member's_sign": {"agree": 20, "disagree": 0}, "on_each_pair's_order": {"agree": 170, "disagree": 3, "too_close_to_tell": 17}}, "PBE0-D3(BJ) against ωB97M-V": {"on_each_member's_sign": {"agree": 20, "disagree": 0}, "on_each_pair's_order": {"agree": 178, "disagree": 0, "too_close_to_tell": 12}, "mean_difference": 0.113, "mean_absolute_difference_as_percent_of_the_mean_size": 1.0, "mean_absolute_difference_in_changes_between_members_as_percent_of_their_mean_size": 6.6}, "r²SCAN-D4 against ωB97M-V": {"on_each_member's_sign": {"agree": 20, "disagree": 0}, "on_each_pair's_order": {"agree": 176, "disagree": 1, "too_close_to_tell": 13}, "mean_difference": 0.103, "mean_absolute_difference_as_percent_of_the_mean_size": 1.0, "mean_absolute_difference_in_changes_between_members_as_percent_of_their_mean_size": 6.3}, "B2GP-PLYP-D3(BJ) against ωB97M-V": {"on_each_member's_sign": {"agree": 20, "disagree": 0}, "on_each_pair's_order": {"agree": 180, "disagree": 0, "too_close_to_tell": 10}, "mean_difference": 0.136, "mean_absolute_difference_as_percent_of_the_mean_size": 1.3, "mean_absolute_difference_in_changes_between_members_as_percent_of_their_mean_size": 8.8}, "CCSD(T) against ωB97M-V": {"on_each_member's_sign": {"agree": 20, "disagree": 0}, "on_each_pair's_order": {"agree": 176, "disagree": 0, "too_close_to_tell": 14}, "mean_difference": 0.091, "mean_absolute_difference_as_percent_of_the_mean_size": 0.9, "mean_absolute_difference_in_changes_between_members_as_percent_of_their_mean_size": 6.4}}}]}